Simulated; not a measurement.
{"formula": "PtGa", "space_group": "P2_13", "property": "relaxed structure and formation energy", "method": {"name": "r²SCAN", "program": "our DFT code", "known_error": "On alloys and other crystals with few anions or none in our tests, it missed measured formation enthalpies by 0.05 eV per atom and volumes by 1.5% on average. Its competing phases and elements may have used one too. Put on one zero, their energies agreed within 0.13 meV per atom in nine of ten, but about one magnetic run in fifty ended in another state."}, "notes": ["A learned potential took the relaxation's first steps, and DFT finished it. No distortion of lower symmetry was looked for, except any that an order of spins or orbitals brings, so the crystal may be unstable against one.", "The values with spin–orbit coupling rest on a further run, with no atom moved. All the others leave it out. In our tests on six compounds, our DFT code and VASP differed by 0.01 eV per atom on average in the coupling's effect on the formation energy.", "The hull is built from a list of measured and predicted phases of these elements, in the same method. Most of those were relaxed by a learned potential and then loosely by DFT, which in a few left the potential's cell as it was.", "In our tests the cohesive energies of 22 transition metals missed by 0.4 eV per atom on average, and a compound carries its elements' errors in proportion.", "The states at the Fermi level are averaged over about 0.1 eV.", "The formation energy is relative to fcc Pt and α-Ga.", "A real form can lie above another if it is made at high pressure or temperature. DFT can also misrank two forms, as r²SCAN puts rutile above anatase, and hcp Co above bcc."], "values": {"formation_energy_eV_per_atom": -0.676, "energy_above_hull_meV_per_atom": 32, "cohesive_energy_eV_per_atom": 4.94, "band_gap_eV": 0.0, "states_at_fermi_level_per_eV_per_atom": 0.21, "unenhanced_sommerfeld_coefficient_mJ_per_K2_per_mol_of_atoms": 0.5, "density_g_per_cm3": 14.78, "volume_Å3_per_atom": 14.88, "magnetic_order": "none", "formation_energy_with_spin_orbit_eV_per_atom": -0.64, "band_gap_with_spin_orbit_eV": 0.0, "states_at_fermi_level_with_spin_orbit_per_eV_per_atom": 0.21, "dimensions_of_bonding": 3, "is_polar": false, "nearest_neighbours_Å": {"Pt–Ga": 2.6}, "neighbours": {"Pt": "7 Ga (3 at 2.60, 1 at 2.61 and 3 at 2.68 Å) and 6 Pt at 3.03 Å", "Ga": "7 Pt (3 at 2.60, 1 at 2.61 and 3 at 2.68 Å) and 6 Ga at 3.05 Å"}, "lowest_mixture_of_other_formulas": [{"formula": "Pt2Ga3", "space_group": "P-3m1", "share_of_atoms": 0.5, "formation_energy_eV_per_atom": -0.641, "structure_is_from": "the Materials Project"}, {"formula": "Pt3Ga2", "space_group": "P6_3/mmc", "share_of_atoms": 0.5, "formation_energy_eV_per_atom": -0.632, "structure_is_by_analogy": true}], "energy_above_that_mixture_meV_per_atom": -39}, "measured": ["The measured enthalpy of formation is −0.594 ± 0.024 eV per atom, by direct synthesis calorimetry, taken here to be of the form with space group P2_13 (Meschel and Kleppa, Journal of Alloys and Compounds, 2000).", "The measured topological class is that of a semimetal whose bands touch, by angle-resolved photoemission, on a single crystal (Yao et al., Nature Communications, 2020).", "A measured enthalpy of formation is usually for about 298 K, and from the elements in their standard states. It includes zero-point motion and the heat that the compound and its elements take up from 0 K, which a calculated formation energy leaves out.", "Measured: band gap 0 eV (B20, a metal, no gap).", "Measured: formation enthalpy -114.6 kJ/mol (298 K, direct synthesis calorimetry).", "Measured: formation enthalpy -115 kJ/mol (give or take 0.024, by direct synthesis calorimetry).", "Measured: formation enthalpy -115 kJ/mol, or -0.594 eV per atom (give or take 0.024, by direct synthesis calorimetry)."], "structure": {"cell": {"a": 4.919}, "sites": [["Pt", "4a", 0.3511, 0.3511, 0.3511], ["Ga", "4a", 0.657, 0.657, 0.657]], "relaxed_in": "r²SCAN", "before_relaxation": {"source": "a calculated one from the Materials Project", "space_group": "P2_13", "cell": {"a": 4.922}, "sites": [["Pt", "4a", 0.3506, 0.3506, 0.3506], ["Ga", "4a", 0.657, 0.657, 0.657]]}}, "notes_on_the_results": {"notes": ["The crystal lies 32 meV per atom above another structure of this formula, one from Alexandria in space group P6_3/mmc. That structure has a formation energy of −0.708 eV per atom and 16.8 Å³ per atom, and is listed with 4 atoms in its primitive cell. On its own mesh of k-points, that structure's gap is zero in r²SCAN.", "The relaxed crystal is itself among the listed phases, one from the Materials Project, and the Materials Project or the COD lists a sample in its space group.", "No lower state came from starting with parallel spins.", "Its electrons could fill whole bands, but these overlap the next by at least 1.26 eV."]}, "run_times": {"relaxation_and_ground_state": ["Our DFT code, r²SCAN single point, 5 runs (8 atoms): from 5 s (250 k-points, light settings) to 19 s (686 k-points) on 4 vCPUs (Intel Xeon), summing to 61 s.", "Our DFT code, r²SCAN relaxation (8 atoms, 432 k-points, 4 steps): 14 s on 4 vCPUs (Intel Xeon 6975P-C).", "Our DFT code, r²SCAN single point with band energies (8 atoms, 432 k-points, bands at 121 k-points): 35 s on 4 vCPUs (Intel Xeon Platinum 8259CL).", "Our DFT code, r²SCAN single point with density of states (8 atoms, 250 k-points, 2,000-point k-mesh for the density of states): 14 s on 4 vCPUs (Intel Xeon 6975P-C).", "Our DFT code, r²SCAN+SOC single point with density of states (8 atoms, 250 k-points, 2,000-point k-mesh for the density of states): 51 s on 4 vCPUs (Intel Xeon 6975P-C).", "Together these used 12 vCPU-minutes."]}}